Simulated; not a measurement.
{"formula": "CdBeTe2", "space_group": "Pna2_1", "property": "large polarons", "method": {"name": "r²SCAN+rVV10, by Fröhlich's model and Feynman's solution of it, from the band masses, the Born charges and the vibrations at Γ, with the response to a field in r²SCAN", "program": "dft", "known_error": "In our tests on six simple semiconductors and halides, the electrons' coupling lay within 20% of the value that follows from measurements in five (listed by Devreese, arXiv:cond-mat/0004497) and was half of it in CuCl (whose measured phonon we took from memory), and holes, edges of d or f bands and compounds of Pb, Bi or Po weren't tested."}, "notes": ["Spin–orbit coupling is left out. Where an edge is made of the levels of Te, other than s levels, it can change that carrier's mass severalfold, and the other values change with the mass.", "Masses are in electron masses, at the polar phonons' energy from each band edge, and α is the Fröhlich coupling. The model leaves out short-range forces, which can trap a carrier whatever its α.", "Here k is in the reciprocal vectors of the cell that is given.", "The remaining notes are on the crystal's structure and ground state.", "The gap in r²SCAN+rVV10 is typically 20 to 30% too narrow, by our tests.", "With spin–orbit coupling a gap in r²SCAN+rVV10 is usually too narrow, so it needn't be nearer the real one than the gap without."], "values": {"electron_frohlich_coupling": null, "electron_polaron_binding_meV": null, "electron_polaron_mass_m_e": null, "hole_frohlich_coupling": 0.618, "hole_polaron_binding_meV": 16, "hole_polaron_mass_m_e": 0.66, "mean_longitudinal_polar_phonon_meV": 25}, "structure": {"cell": {"a": 7.326, "b": 8.611, "c": 7.044}, "sites": [["Cd", "4a", 0.0871, 0.1232, 0], ["Be", "4a", 0.0735, 0.6261, 0.0023], ["Te", "4a", 0.0592, 0.6021, 0.6542], ["Te", "4a", 0.1062, 0.1479, 0.602]], "relaxed_in": "r²SCAN+rVV10", "starting_structure": "a calculated one from the Alexandria database"}, "ground_state": {"method": "r²SCAN+rVV10", "program": "dft", "energy_above_hull_meV_per_atom": 18, "magnetic_order": "none"}, "notes_on_the_results": {"notes": ["ε∞ is 7.27 and ε₀ is 9.69, and 1/ε∞ − 1/ε₀, as a mean over directions, is 0.0344. The longitudinal polar modes that screen most lie between 12 and 57 meV. One mean stands for them only roughly.", "Electrons, at Γ: the conductivity mass is 0.38, and α uses ⟨√m⟩² = 0.47, over 2 bands. Summed over the polar modes, α is 0.58, and with a mean phonon of 25 meV the length √(ħ/2mω) is 17.8 Å. The polaron is bound by 14.9 meV, and its mass is 0.44. With the band's anisotropy, the coupling adds to the polaron's mass, to first order, as α = 0.82 would in a round band. By direction and band, the masses run from about 0.15 to 1.9 or more, so one mass stands for them only roughly. None of these numbers for the electrons counts as a value, since in r²SCAN+rVV10 another valley at a point near k = (0, 0, 0.38), or a flat stretch of the band, lies within 0.05 eV of their edge, and the model leaves that out.", "Holes, at Γ: the conductivity mass is 0.58, and α uses ⟨√m⟩² = 0.54, over 2 bands. Summed over the polar modes, α is 0.62, and with a mean phonon of 25 meV the length √(ħ/2mω) is 16.7 Å. The polaron is bound by 15.7 meV, and its mass is 0.66. With the band's anisotropy, the coupling adds to the polaron's mass, to first order, as α = 0.76 would in a round band. By direction and band, the masses run from about 0.14 to 1.1 or more, so one mass stands for them only roughly.", "Each band within 0.12 eV of an edge is calculated out to 0.4 Å⁻¹ from it, and interpolated smoothly between the calculated directions. The conductivity mass is from the carriers' mean squared speed in those bands, by Boltzmann's weights. Their kT is set to two fifths of the phonons' energy, so that a parabolic band's current would be carried at that energy.", "For the coupling and the range of masses, a band is taken as a parabola in each direction, which understates α and the polaron's mass where it flattens further out. Where it doesn't reach the phonons' energy, the parabola is fitted where it comes nearest to that, and is rough. In the coupling, a split-off band counts by its Boltzmann factor at 300 K, or is left out if it's over 0.04 eV away and flat in some direction. A polaron's mass is the conductivity mass times the factor that Feynman's whole solution gives for the ellipsoid that best fits its band."]}, "run_times": {"this_property": ["r²SCAN+rVV10 finite-difference Γ-point phonons with their ground state (16 atoms, 36 k-points): 3.0 min on 16 vCPUs (AMD EPYC).", "r²SCAN DFPT permittivity and Born charges with their ground state (16 atoms, 36 k-points, further k-points of its own for the field's response): 63 s on 16 vCPUs (AMD EPYC).", "r²SCAN+rVV10 single point with band energies, 4 runs (16 atoms, 24 k-points): from 11 s (bands at 23 k-points) to 23 s (bands at 56 k-points) on 16 vCPUs (AMD EPYC), summing to 62 s.", "Together these used 82 vCPU-minutes."]}}